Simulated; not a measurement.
{"formula": "BaCaSn2O6", "space_group": "Pmn2_1", "property": "elastic stiffness", "method": {"name": "r²SCAN, from the stresses under strains of about 1% with the atoms relaxed, at 0 K", "program": "dft", "known_error": "In our tests of r²SCAN on semiconductors and insulators without moments, the bulk modulus was typically 6% from the measured one (167 crystals), and the shear modulus 4%, mostly too high (57)."}, "notes": ["The constants are the independent ones, in Voigt's notation, with x along a and y in the plane of a and b.", "The first three moduli are a polycrystal's, as Hill's means of Reuss's and Voigt's bounds, and they give the sound speeds and the Debye temperature. The hydrostatic bulk modulus is a single crystal's, in the limit of zero pressure. The minimum conductivity is Cahill's estimate of what vibrations alone would carry in the same solid fully disordered, at high temperature, and isn't the crystal's.", "An elastically stable crystal can still have unstable vibrations.", "The values leave out spin–orbit coupling.", "The remaining notes are on the crystal's structure and ground state.", "The gap of an oxide of Zn, Cd, In or tetravalent Sn in r²SCAN is often half the real one."], "structure": {"cell": {"a": 8.077, "b": 5.786, "c": 5.717}, "sites": [["Ba", "2a", 0, 0.2429, 0], ["Ca", "2a", 0, 0.702, 0.4816], ["Sn", "4b", 0.2489, 0.7552, 0.998], ["O", "2a", 0, 0.2803, 0.5459], ["O", "2a", 0, 0.7591, 0.9039], ["O", "4b", 0.2039, 0.9614, 0.2895], ["O", "4b", 0.2177, 0.4923, 0.2402]], "relaxed_in": "r²SCAN", "starting_structure": "a calculated one from the Open Quantum Materials Database"}, "values": {"bulk_modulus_GPa": 157, "shear_modulus_GPa": 85.4, "young_modulus_GPa": 217, "poisson_ratio": 0.27, "elastically_stable": true, "elastic_constants_GPa": {"C11": 272, "C12": 95.5, "C13": 103, "C22": 279, "C23": 96.2, "C33": 269, "C44": 76.1, "C55": 86.7, "C66": 89.9}, "density_g_per_cm3": 6.35, "hydrostatic_bulk_modulus_GPa": 157, "bulk_modulus_bounds_GPa": [157, 157], "shear_modulus_bounds_GPa": [85.2, 85.6], "universal_anisotropy_index": 0.02, "bulk_over_shear_modulus": 1.83, "young_moduli_along_x_y_z_GPa": [219, 229, 216], "linear_compressibilities_along_x_y_z_per_TPa": [2.12, 2.12, 2.15], "longitudinal_sound_speed_km_per_s": 6.53, "transverse_sound_speed_km_per_s": 3.67, "mean_sound_speed_km_per_s": 4.08, "debye_temperature_K": 512, "minimum_lattice_thermal_conductivity_W_per_m_K": 1.4}, "ground_state": {"method": "r²SCAN", "program": "dft", "energy_above_hull_meV_per_atom": 46, "magnetic_order": "none"}, "run_times": {"this_property": ["r²SCAN relaxation in a fixed cell for the elastic constants, 7 runs (20 atoms, 72 k-points): from 8 s (1 step) to 26 s (4 steps) on 16 vCPUs, summing to 2.2 min."]}}